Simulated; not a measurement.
{"material": "amorphous SiO₂/largely crystalline HfO₂ with an oxide layer of 50% Dy and 50% Mg", "family": "dipole layers between amorphous silica and largely crystalline hafnia", "design": {"dopant": "Mg", "codopant": "Dy", "share": 50}, "added_cations_1e14_per_cm2": {"Dy": 3.63, "Mg": 3.63}, "method": "Learned potentials made this structure. NEP89 quenched the two films, and PET-MAD relaxed them, and then, with every mass set to 25 u, melted the middle of the stack at 5000 K, held it at 3200 K for 4.5 ps, cooled it to 1400 K in 9 ps and then to 100 K, and relaxed it. r²SCAN in our DFT code at 500 eV (PAW, Γ point, dipole correction) then relaxed it for up to 12 steps, towards 0.12 eV/Å. Atoms tagged 0 stayed where the potentials put them, and those tagged 2 moved as one body. The undoped stacks' and crystalline oxides' values were calculated beforehand in our DFT code, with the same PAW files. A threshold shift is the vacuum step of a blank, which is the same stack with a layer of HfO₂, less this stack's. The learned potential is poor for open 4f shells, so it melted Y in place of Dy, and only the DFT relaxation tells the two apart. There Dy is trivalent, with its 4f electrons held in the core, so their levels are left out of the gap.", "check_against_measurements": "This method missed its check: for six elements, differences between mean shifts were 0.32 V off, where 0.25 was allowed and predicting no change gives 0.44. That supports a large change's direction, and not its size. The other quantities are unchecked. Measured with Dy alone, in other stacks: about −0.25 V from a 1 nm cap, of which an unknown share reached the interface (Van Elshocht et al., Journal of Vacuum Science and Technology B 27, 209, 2009).", "limits": "There is no silicon channel, gate metal or fixed charge, and the layer was put at the interface by hand. The potentials have no explicit long-range electrostatics. PET-MAD's energies favour large dipoles more than r²SCAN's do, so it probably exaggerates differences between layers. The slab's free faces can set its gap. The melt's height is fixed by an assumed volume for each oxide, which the added thickness mostly repeats.", "note": "This is one small glass. Its step scatters from glass to glass by 0.6 to 1.2 V, depending on the layer, so only the mean of many is a prediction. A state's shares are as our DFT code divides it among the atoms, and another division would give other shares.", "caution": "Some of these results are doubtful; see the notes after them.", "zero_of_the_shifts": "The blank only adds HfO₂ to HfO₂, which should shift nothing, yet its vacuum step lies 0.26 ± 0.05 V from that of the stack with no layer, for an unknown cause. So the zero of these shifts is unsure by about that much, and those from the blank were mostly more negative than the measured ones.", "threshold_shift_of_all_cells_V": {"mean": -0.388, "standard_error": 0.078, "cells": 128, "mean_from_the_stack_with_no_layer": -0.124}, "r2SCAN": {"vacuum_step_hafnia_less_silica_eV": -1.696, "slab_gap_eV": 3.621, "highest_filled_state_shares": {"Si": 0.03, "O": 0.95, "Hf": 0.02, "Mg": 0.0, "Dy": 0.0}, "lowest_empty_state_shares": {"Si": 0.0, "O": 0.43, "Hf": 0.56, "Mg": 0.0, "Dy": 0.0}, "threshold_shift_V": 0.155, "largest_force_left_eV_per_angstrom": 0.105, "dopants": {"Dy": {"effective_coordination_number": 5.18, "oxygen_bond_angstrom": 2.28, "share_of_its_oxygens_on_Si": 0.38, "share_of_its_oxygens_on_Hf": 0.67}, "Mg": {"effective_coordination_number": 4.23, "oxygen_bond_angstrom": 2.026, "share_of_its_oxygens_on_Si": 0.38, "share_of_its_oxygens_on_Hf": 0.69}}, "Si_O_Si_bridges": 41, "oxygens_on_one_Si": 14, "O_O_bonds": 0}, "structure_from_the_learned_potentials": {"cell_angstrom": [10.5, 10.5, 29.0], "elements": "Si O Si O O O O Si Si Si O Si Si O O O O O Si O O O Si Si O O Si O O Si Si O Si O O O O O Si O O Si O O O O O Si Si O O O O Si Si O O O O O O Si Si O O O O Si O Si O O O Hf Hf O Hf Hf O Hf Hf O O O O O O O O O Hf Hf Hf O O O O O O O Hf Hf Hf Hf O O O O Hf O O O Hf O O Hf O O O O O Hf O O O O O Hf O O O O Hf O Hf Hf Hf Hf O O O O O Hf Mg Mg Dy Dy Mg O O O O Mg O O Dy O Dy O O O", "tags": "111110010000110110011101010101100001001110000101001011000001110010111011222111211211211111222111121211121212111112122212112122121112111112111221111111111111111111", "positions_angstrom": [[6.377, 6.89, 9.815], [0.106, 9.615, 12.456], [0.718, 5.638, 12.7], [5.263, 10.375, 11.509], [7.113, 0.443, 9.751], [4.228, 0.771, 6.104], [3.615, 0.023, 8.458], [10.235, 6.261, 10.193], [8.544, 1.323, 6.22], [1.654, 8.799, 6.724], [7.317, 7.693, 6.201], [6.32, 3.353, 6.256], [5.994, 0.348, 15.656], [7.383, 3.352, 9.877], [10.498, 6.438, 8.645], [6.428, 6.326, 11.346], [8.889, 5.402, 10.3], [3.289, 8.769, 6.555], [4.272, 9.977, 7.073], [6.613, 8.48, 10.025], [9.876, 2.851, 9.95], [2.506, 8.809, 11.493], [1.027, 1.058, 5.935], [5.955, 3.119, 9.252], [3.034, 5.487, 8.121], [4.976, 2.21, 10.159], [7.544, 6.204, 6.843], [10.417, 7.762, 10.787], [8.376, 9.32, 8.084], [5.135, 1.576, 11.655], [8.719, 3.797, 10.617], [3.107, 3.1, 7.23], [0.102, 6.146, 7.065], [7.594, 2.522, 5.671], [7.888, 10.376, 5.804], [8.693, 3.587, 12.163], [9.104, 5.886, 6.536], [1.35, 9.315, 8.266], [0.939, 2.553, 10.222], [9.544, 0.105, 10.276], [0.802, 5.418, 11.091], [2.081, 4.222, 7.765], [1.308, 1.248, 7.54], [0.946, 4.78, 6.758], [2.177, 1.953, 5.157], [1.273, 2.805, 11.777], [8.712, 1.345, 7.864], [6.682, 9.84, 10.86], [7.343, 9.203, 6.804], [6.665, 4.953, 6.263], [3.825, 1.895, 12.502], [1.139, 9.95, 5.677], [6.466, 2.065, 12.353], [4.004, 5.482, 9.413], [8.544, 0.18, 8.988], [5.803, 9.532, 7.196], [6.145, 2.661, 7.734], [0.892, 7.412, 6.415], [7.179, 6.339, 8.422], [3.993, 5.663, 15.566], [1.642, 3.61, 9.199], [9.302, 10.439, 11.927], [2.012, 0.276, 8.652], [4.918, 3.121, 5.419], [3.456, 5.261, 10.915], [10.025, 1.533, 5.575], [1.599, 1.05, 9.995], [0.983, 8.417, 11.841], [5.244, 4.546, 9.11], [3.613, 2.255, 5.93], [4.702, 6.975, 9.526], [9.963, 9.417, 15.435], [2.152, 9.57, 21.994], [9.158, 7.899, 23.125], [0.419, 5.462, 21.516], [0.396, 3.563, 20.375], [9.197, 2.559, 20.973], [7.766, 2.703, 13.713], [9.167, 4.473, 22.022], [0.371, 2.634, 17.822], [5.676, 7.809, 19.415], [7.408, 6.654, 23.252], [4.101, 6.191, 19.567], [7.682, 1.002, 20.718], [5.656, 1.507, 22.699], [1.861, 1.803, 18.907], [5.623, 7.175, 17.536], [2.41, 6.787, 17.624], [0.561, 1.555, 16.227], [1.99, 9.972, 17.656], [3.899, 0.171, 22.532], [7.4, 0.171, 22.543], [5.655, 7.907, 23.118], [9.089, 4.822, 17.132], [3.889, 3.57, 20.411], [0.546, 6.201, 15.509], [9.427, 7.476, 17.589], [3.91, 9.093, 23.835], [5.871, 1.533, 19.022], [9.158, 1.503, 22.715], [8.471, 8.622, 16.282], [1.284, 10.088, 15.836], [2.554, 6.687, 14.737], [3.918, 5.466, 21.515], [0.11, 6.118, 19.542], [2.157, 1.507, 22.697], [7.455, 6.023, 19.52], [2.147, 7.0, 21.318], [7.606, 4.333, 18.419], [3.838, 1.105, 20.722], [8.885, 2.396, 18.662], [7.886, 7.171, 15.045], [2.155, 2.571, 20.913], [5.669, 4.48, 22.012], [1.379, 4.206, 17.453], [0.397, 0.169, 22.542], [5.649, 6.999, 21.312], [3.908, 6.652, 23.255], [4.657, 0.694, 16.472], [0.404, 9.089, 23.843], [2.014, 0.579, 14.247], [7.645, 0.435, 18.731], [7.398, 9.092, 23.843], [1.297, 7.189, 12.936], [2.168, 4.477, 22.013], [0.409, 6.648, 23.261], [7.386, 3.571, 20.392], [7.423, 5.463, 21.514], [0.27, 1.062, 20.739], [6.899, 1.597, 15.164], [7.358, 8.978, 19.432], [5.657, 9.572, 21.983], [4.352, 5.723, 17.527], [4.154, 9.012, 19.333], [9.065, 5.311, 15.05], [9.425, 8.046, 19.535], [5.548, 2.498, 20.834], [2.154, 7.902, 23.123], [5.616, 9.806, 14.471], [0.703, 8.679, 19.811], [9.431, 10.088, 18.426], [9.161, 6.996, 21.317], [9.152, 9.566, 21.997], [0.589, 6.002, 17.552], [2.484, 7.812, 19.461], [3.721, 7.196, 11.435], [3.833, 0.523, 18.415], [3.686, 9.878, 13.473], [0.766, 10.448, 19.129], [2.541, 8.634, 15.056], [4.158, 7.237, 13.324], [9.305, 1.187, 12.96], [7.206, 4.645, 14.298], [2.982, 3.701, 12.073], [7.079, 10.098, 16.796], [9.499, 3.366, 14.766], [6.263, 6.479, 13.556], [7.841, 9.689, 12.005], [0.61, 2.209, 13.835], [5.81, 4.324, 17.751], [1.887, 4.799, 13.472], [9.728, 5.72, 13.215]]}, "structure_after_r2SCAN": {"cell_angstrom": [10.5, 10.5, 29.0], "elements": "Si O Si O O O O Si Si Si O Si Si O O O O O Si O O O Si Si O O Si O O Si Si O Si O O O O O Si O O Si O O O O O Si Si O O O O Si Si O O O O O O Si Si O O O O Si O Si O O O Hf Hf O Hf Hf O Hf Hf O O O O O O O O O Hf Hf Hf O O O O O O O Hf Hf Hf Hf O O O O Hf O O O Hf O O Hf O O O O O Hf O O O O O Hf O O O O Hf O Hf Hf Hf Hf O O O O O Hf Mg Mg Dy Dy Mg O O O O Mg O O Dy O Dy O O O", "tags": "111110010000110110011101010101100001001110000101001011000001110010111011222111211211211111222111121211121212111112122212112122121112111112111221111111111111111111", "positions_angstrom": [[6.392, 6.865, 9.832], [0.156, 9.619, 12.417], [0.869, 5.642, 12.659], [5.284, 10.364, 11.491], [7.122, 0.433, 9.758], [4.228, 0.771, 6.104], [3.615, 0.023, 8.458], [10.264, 6.258, 10.195], [8.544, 1.323, 6.22], [1.654, 8.799, 6.724], [7.317, 7.693, 6.201], [6.32, 3.353, 6.256], [6.115, 0.157, 15.495], [7.399, 3.346, 9.866], [10.498, 6.438, 8.645], [6.401, 6.298, 11.361], [8.931, 5.382, 10.319], [3.289, 8.769, 6.555], [4.272, 9.977, 7.073], [6.635, 8.456, 10.03], [9.894, 2.838, 9.912], [2.521, 8.792, 11.401], [1.027, 1.058, 5.935], [5.97, 3.126, 9.246], [3.034, 5.487, 8.121], [4.982, 2.22, 10.146], [7.544, 6.204, 6.843], [10.406, 7.755, 10.8], [8.376, 9.32, 8.084], [5.146, 1.561, 11.631], [8.743, 3.778, 10.596], [3.107, 3.1, 7.23], [0.102, 6.146, 7.065], [7.594, 2.522, 5.671], [7.888, 10.376, 5.804], [8.729, 3.518, 12.131], [9.104, 5.886, 6.536], [1.35, 9.315, 8.266], [0.952, 2.56, 10.202], [9.568, 0.095, 10.251], [0.903, 5.465, 11.044], [2.081, 4.222, 7.765], [1.308, 1.248, 7.54], [0.946, 4.78, 6.758], [2.177, 1.953, 5.157], [1.299, 2.849, 11.749], [8.712, 1.345, 7.864], [6.704, 9.814, 10.856], [7.343, 9.203, 6.804], [6.665, 4.953, 6.263], [3.841, 1.876, 12.478], [1.139, 9.95, 5.677], [6.47, 2.057, 12.337], [4.034, 5.482, 9.381], [8.544, 0.18, 8.988], [5.803, 9.532, 7.196], [6.145, 2.661, 7.734], [0.892, 7.412, 6.415], [7.179, 6.339, 8.422], [4.457, 5.712, 15.22], [1.66, 3.613, 9.195], [9.332, 10.398, 11.888], [2.012, 0.276, 8.652], [4.918, 3.121, 5.419], [3.51, 5.256, 10.886], [10.025, 1.533, 5.575], [1.604, 1.056, 9.995], [1.016, 8.407, 11.808], [5.277, 4.556, 9.077], [3.613, 2.255, 5.93], [4.727, 6.976, 9.483], [10.054, 9.27, 15.249], [2.343, 9.351, 21.748], [9.349, 7.68, 22.878], [0.61, 5.243, 21.27], [0.567, 3.365, 20.089], [9.38, 2.339, 20.745], [7.815, 2.646, 13.674], [9.358, 4.254, 21.775], [0.536, 2.62, 17.661], [5.844, 7.655, 19.207], [7.6, 6.435, 23.006], [4.278, 6.007, 19.277], [7.833, 0.804, 20.497], [5.847, 1.288, 22.452], [2.033, 1.657, 18.684], [5.88, 7.035, 17.332], [2.692, 6.63, 17.143], [0.635, 1.438, 16.149], [2.131, 9.796, 17.474], [4.09, -0.048, 22.285], [7.591, -0.048, 22.297], [5.846, 7.688, 22.872], [9.471, 4.505, 17.082], [4.082, 3.371, 20.167], [0.677, 6.103, 15.353], [9.606, 7.221, 17.385], [4.102, 8.874, 23.588], [6.048, 1.366, 18.771], [9.35, 1.284, 22.468], [8.623, 8.493, 16.191], [1.345, 9.999, 15.682], [2.736, 6.664, 14.691], [4.11, 5.246, 21.268], [0.423, 5.964, 19.323], [2.349, 1.288, 22.45], [7.692, 5.777, 19.283], [2.338, 6.781, 21.071], [7.824, 4.077, 18.211], [4.027, 0.911, 20.484], [9.047, 2.133, 18.487], [7.997, 7.043, 14.984], [2.353, 2.361, 20.665], [5.86, 4.26, 21.765], [1.723, 4.067, 17.219], [0.589, -0.05, 22.295], [5.84, 6.78, 21.066], [4.099, 6.433, 23.009], [4.726, 0.523, 16.216], [0.595, 8.87, 23.597], [2.077, 0.503, 14.133], [7.801, 0.26, 18.514], [7.589, 8.873, 23.597], [1.337, 7.215, 12.94], [2.359, 4.258, 21.767], [0.6, 6.429, 23.015], [7.569, 3.359, 20.17], [7.615, 5.244, 21.268], [0.438, 0.858, 20.499], [7.024, 1.426, 15.086], [7.549, 8.773, 19.26], [5.848, 9.353, 21.736], [4.637, 5.576, 17.232], [4.324, 8.848, 19.108], [9.178, 5.221, 14.941], [9.608, 7.834, 19.305], [5.737, 2.284, 20.603], [2.346, 7.683, 22.877], [5.785, 9.588, 14.328], [0.864, 8.534, 19.584], [9.542, 9.808, 18.098], [9.352, 6.777, 21.07], [9.343, 9.347, 21.751], [0.839, 5.822, 17.321], [2.653, 7.659, 19.214], [3.768, 7.217, 11.346], [3.949, 0.351, 18.177], [3.785, 9.782, 13.399], [0.852, 10.298, 18.848], [2.637, 8.595, 14.962], [4.17, 7.35, 13.22], [9.333, 1.144, 12.916], [7.299, 4.568, 14.282], [3.059, 3.681, 12.013], [7.146, 9.913, 16.671], [9.574, 3.265, 14.7], [6.209, 6.43, 13.664], [7.874, 9.663, 11.984], [0.652, 2.102, 13.73], [6.07, 4.169, 17.458], [2.097, 4.861, 13.398], [9.867, 5.569, 13.149]]}, "notes_on_the_results": {"known_limit": "Where our DFT code holds a lanthanide's 4f shell in the core, it uses pslibrary's PAW files with an added f projector. That projector was set by agreement with VASP, so a repeat in VASP isn't wholly independent. "}, "run_times": ["melt and quench of 2 cells with the learned potential PET-MAD, 64 runs (162 atoms): 2,444 to 7,464 s each on 4 vCPUs (AMD EPYC, Intel Xeon).", "r²SCAN relaxation in our DFT code, 128 runs (162 atoms): 111 to 1,557 s each on 16 vCPUs (AMD EPYC, Intel Xeon).", "HSE06 single point in our DFT code, 4 runs (162 atoms): 434 to 1,188 s each on 16 vCPUs (AMD EPYC, Intel Xeon)."]}